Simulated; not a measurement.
{"formula": "InTeI", "space_group": "P2_1/c", "property": "relaxed structure and formation energy", "method": {"name": "r²SCAN+rVV10", "program": "dft", "known_error": "On layered crystals in our tests, it missed measured formation enthalpies by 0.08 eV per atom and volumes by 1.9% on average. Its competing phases and elements may have used any of our builds. Put on one zero, their energies agreed within 0.13 meV per atom in nine of ten, but about one magnetic run in fifty ended in another state."}, "notes": ["A learned potential took the relaxation's first steps, and DFT finished it. No distortion of lower symmetry was looked for, except any that an order of spins or orbitals brings, so the crystal may be unstable against one.", "The values with spin–orbit coupling rest on a further run, with no atom moved. All the others leave it out.", "The hull is built from a list of measured and predicted phases of these elements, in the same method. Most of those were relaxed by a learned potential and then loosely by DFT, which in a few left the potential's cell as it was.", "The formation energy is relative to fcc In, trigonal Te and solid I₂.", "The gap in r²SCAN+rVV10 is typically 20 to 30% too narrow, by our tests.", "With spin–orbit coupling a gap in r²SCAN+rVV10 is usually too narrow, so it needn't be nearer the real one than the gap without."], "values": {"formation_energy_eV_per_atom": -0.529, "energy_above_hull_meV_per_atom": 0, "cohesive_energy_eV_per_atom": 2.73, "band_gap_eV": 1.96, "gap_is_direct": true, "least_direct_gap_eV": 1.96, "density_g_per_cm3": 5.24, "volume_Å3_per_atom": 38.99, "magnetic_order": "none", "formation_energy_with_spin_orbit_eV_per_atom": -0.522, "band_gap_with_spin_orbit_eV": 1.69, "least_direct_gap_with_spin_orbit_eV": 1.69, "dimensions_of_bonding": 2, "is_polar": false, "nearest_neighbours_Å": {"In–I": 2.74, "In–Te": 2.8}, "neighbours": {"In": "1 I at 2.74 Å and 3 Te (1 at 2.80, 1 at 2.83 and 1 at 2.86 Å) [InITe₃ tetrahedron, angles 98 to 127°]", "Te": "3 In (1 at 2.80, 1 at 2.83 and 1 at 2.86 Å)", "I": "1 In at 2.74 Å"}, "shortest_distances_of_other_pairs_Å": {"In–In": 3.73}, "lowest_mixture_of_other_formulas": [{"formula": "In2Te3", "space_group": "Cc", "share_of_atoms": 0.556, "formation_energy_eV_per_atom": -0.42, "structure_is_from": "our own calculations"}, {"formula": "InI3", "space_group": "C2/m", "share_of_atoms": 0.444, "formation_energy_eV_per_atom": -0.614, "structure_is_by_analogy": true}], "energy_above_that_mixture_meV_per_atom": -23}, "measured": ["Measured at an unlisted temperature: a = 8.076 Å, b = 7.731 Å, c = 8.407 Å and β = 117.03° (Sawitzki et al., Materials Research Bulletin 15, 753, 1980; COD 1525202). The relaxed volume is 0.1% larger. In the measured cell, the relaxed fractional coordinates put every atom within 0.05 Å of its measured place.", "Measured: density 5.07 g/cm³ (monoclinic, experimental density, not X-ray).", "Measured: volume 38.96 Å³/atom (diffraction)."], "structure": {"cell": {"a": 8.061, "b": 7.739, "c": 8.412, "beta": 116.94}, "sites": [["In", "4e", 0.0327, 0.1957, 0.3874], ["Te", "4e", 0.1921, 0.6384, 0.9348], ["I", "4e", 0.3362, 0.1101, 0.1004]], "relaxed_in": "r²SCAN+rVV10", "before_relaxation": {"source": "a measured one from the Crystallography Open Database", "space_group": "P2_1/c", "cell": {"a": 8.076, "b": 7.731, "c": 8.407, "beta": 117.03}, "sites": [["In", "4e", 0.0378, 0.1956, 0.3896], ["Te", "4e", 0.1873, 0.6415, 0.9338], ["I", "4e", 0.34, 0.1133, 0.1053]]}}, "notes_on_the_results": {"notes": ["Through its 3 Te and 1 I, In shares an edge with 1 In, and corners with 4 In (In–Te–In 99 to 103°).", "The strongest bonds, judged by their lengths, form layers, and the shortest contact between those is Te–I at 4.04 Å.", "Another structure of this formula, in space group P2_1/c too but with its atoms arranged differently, lies 27 meV per atom above the crystal.", "No moments survive from a start with parallel spins.", "The band gap is direct, at Γ."]}, "run_times": {"relaxation_and_ground_state": ["r²SCAN+rVV10 single point, 2 runs (12 atoms): 10 s (16 k-points) and 24 s (3×3×3 k-mesh, spin-polarised) on 4 vCPUs (AMD EPYC).", "r²SCAN+rVV10 relaxation, 2 runs (12 atoms): 12 s (90 k-points, 2 steps) and 19 s (3×3×3 k-mesh, 9 steps) on 16 vCPUs (AMD EPYC).", "r²SCAN+rVV10 single point with band energies (12 atoms, 3×3×3 k-mesh, bands at 73 k-points): 15 s on 16 vCPUs (AMD EPYC).", "r²SCAN+rVV10 single point with band energies (12 atoms, 3×3×3 k-mesh, bands at 5 k-points): 11 s on 4 vCPUs (AMD EPYC).", "r²SCAN+rVV10+SOC single point with band energies, 2 runs (12 atoms, 16 k-points): 17 s (bands at 14 k-points) and 19 s (with a search for the band edges over many further k-points) on 16 vCPUs (AMD EPYC).", "Together these used 25 vCPU-minutes."]}}